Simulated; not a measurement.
{"material": "amorphous Lu₂Zr₂O₇ on GaN", "family": "amorphous insulators on GaN and silicon carbide", "design": {"channel": "GaN", "host": "Lu", "guest": "Zr", "share": 0.5, "nitrogen": 0}, "what": "one periodic stack of amorphous Lu₂Zr₂O₇ and GaN(0001), with two interfaces", "formula": "Ga120Lu20Zr20H18N120O79", "method": "Quenched from the melt with the learned potential PET-MAD, and partly relaxed in r²SCAN with the channel's inner planes held. The barriers use this stack's line-up, HSE06 edges for the channel, and dielectric-dependent PBE0 edges for the vibrating glass. The channel is two mirrored halves, whose backs are capped with hydrogen and face each other across a gap.", "check_against_measurements": {"summary": "Barriers for holes were compared with 18 photoemission values from three groups, mostly of simple oxides on GaN. A change of insulator within one group's values was 0.63 eV off, against 1.03 eV for predicting no change, but among the metal oxides alone it was hardly better than predicting no change. Barriers for electrons failed the same check (1.6 eV off, no better than no change), and oxynitrides, the interface's own dipole and the other properties are unchecked.", "properties": {"barrier for holes": {"bar": "missed, with an error in a change of 0.63 eV, where 0.5 was allowed and predicting no change gives 1.03", "least_change_taken_as_resolved": "0.65 eV"}}, "failed": {"barrier for electrons": "an error in a change of 1.63 eV, against a bar of 0.50 and 1.60 for predicting no change"}}, "known_limit": "Against 12 measured cases on GaN and SiC, ten of this method's conduction edges were within about 0.8 eV, as often high as low. MgO's was about 3 eV too low, and that of an oxide of Al and Ti 1.5 eV too high. So a change in the barrier for electrons between insulators was no better than predicting none.", "caveats": ["By our own rule, a cell is partly crystallised if its cations' strongest Bragg peak is over half a perfect crystal's. Glassy ones have 0.15 to 0.4 of it, and some lie between.", "The hybrid's gaps of these glasses can miss those of real films by about 2 eV either way. Silica's is 9.9 eV against a measured 8.9 (Afanas'ev and Stesmans, 2000), and MgO's barriers on GaN are 2.3 eV for holes and 0.1 for electrons, against a measured 1.2 and 2.8 (Supardan and colleagues, 2019)."], "against_photoemission": "This very pair wasn't compared. In the check's ZrO₂ on GaN, the insulator's conduction edge over the channel's valence edge is 0.32 eV below one group's measured value, and the barrier for holes is 0.75 eV above one group's measured value. This design may miss by another amount.", "quench_ps": 13.8, "partly_crystallised": false, "strongest_bragg_peak_of_the_cations": 0.22, "barriers_ev": {"electrons": 1.268, "holes": 1.423}, "r2scan_gap_at_one_k_point_ev": 2.38, "largest_force_left_ev_angstrom": 0.55, "structure_from_learned_potential": {"lattice_angstrom": [[9.567, 5.524, 0.0], [-9.567, 5.524, 0.0], [0.0, 0.0, 45.258]], "sites_fractional": [["Ga", 0.0047, 0.5015, 0.6195], ["Ga", 0.1715, 0.8327, 0.6203], ["Ga", 0.0022, 0.008, 0.6199], ["Ga", 0.1707, 0.3375, 0.6199], ["Ga", 0.3401, 0.6689, 0.6229], ["Ga", 0.335, 0.1703, 0.6192], ["Ga", 0.5016, 0.5006, 0.6185], ["Ga", 0.6686, 0.8341, 0.62], ["Ga", 0.503, 0.0002, 0.6191], ["Ga", 0.6701, 0.3365, 0.6204], ["Ga", 0.8311, 0.6663, 0.6203], ["Ga", 0.8347, 0.1695, 0.6208], ["N", 0.1722, 0.6681, 0.6059], ["N", 0.3353, 0.0023, 0.6064], ["N", 0.1697, 0.1704, 0.6055], ["N", 0.3353, 0.5023, 0.6058], ["N", 0.5024, 0.8343, 0.6058], ["N", 0.5034, 0.3345, 0.6053], ["N", 0.6673, 0.6678, 0.6052], ["N", 0.8341, 0.003, 0.6061], ["N", 0.6696, 0.1693, 0.6059], ["N", 0.8364, 0.5027, 0.6062], ["N", 0.0024, 0.8367, 0.6075], ["N", 0.002, 0.3324, 0.6059], ["Ga", 0.168, 0.6669, 0.563], ["Ga", 0.3335, 0.0001, 0.5628], ["Ga", 0.167, 0.1673, 0.5624], ["Ga", 0.3333, 0.5008, 0.5628], ["Ga", 0.4998, 0.8327, 0.5629], ["Ga", 0.5008, 0.3335, 0.5624], ["Ga", 0.6669, 0.6671, 0.5624], ["Ga", 0.8332, 0.0004, 0.5628], ["Ga", 0.6674, 0.1672, 0.5627], ["Ga", 0.8337, 0.5004, 0.5629], ["Ga", 0.0004, 0.8337, 0.5634], ["Ga", 0.0001, 0.3328, 0.5627], ["N", 0.0, 0.5, 0.5484], ["N", 0.1667, 0.8333, 0.5484], ["N", 0.0, 0.0, 0.5484], ["N", 0.1667, 0.3333, 0.5484], ["N", 0.3333, 0.6667, 0.5484], ["N", 0.3333, 0.1667, 0.5484], ["N", 0.5, 0.5, 0.5484], ["N", 0.6667, 0.8333, 0.5484], ["N", 0.5, 0.0, 0.5484], ["N", 0.6667, 0.3333, 0.5484], ["N", 0.8333, 0.6667, 0.5484], ["N", 0.8333, 0.1667, 0.5484], ["Ga", 0.0, 0.5, 0.5052], ["Ga", 0.1667, 0.8333, 0.5052], ["Ga", 0.0, 0.0, 0.5052], ["Ga", 0.1667, 0.3333, 0.5052], ["Ga", 0.3333, 0.6667, 0.5052], ["Ga", 0.3333, 0.1667, 0.5052], ["Ga", 0.5, 0.5, 0.5052], ["Ga", 0.6667, 0.8333, 0.5052], ["Ga", 0.5, 0.0, 0.5052], ["Ga", 0.6667, 0.3333, 0.5052], ["Ga", 0.8333, 0.6667, 0.5052], ["Ga", 0.8333, 0.1667, 0.5052], ["N", 0.1667, 0.6667, 0.491], ["N", 0.3333, 1.0, 0.491], ["N", 0.1667, 0.1667, 0.491], ["N", 0.3333, 0.5, 0.491], ["N", 0.5, 0.8333, 0.491], ["N", 0.5, 0.3333, 0.491], ["N", 0.6667, 0.6667, 0.491], ["N", 0.8333, 1.0, 0.491], ["N", 0.6667, 0.1667, 0.491], ["N", 0.8333, 0.5, 0.491], ["N", 0.0, 0.8333, 0.491], ["N", 1.0, 0.3333, 0.491], ["Ga", 0.1667, 0.6667, 0.4478], ["Ga", 0.3333, 1.0, 0.4478], ["Ga", 0.1667, 0.1667, 0.4478], ["Ga", 0.3333, 0.5, 0.4478], ["Ga", 0.5, 0.8333, 0.4478], ["Ga", 0.5, 0.3333, 0.4478], ["Ga", 0.6667, 0.6667, 0.4478], ["Ga", 0.8333, 1.0, 0.4478], ["Ga", 0.6667, 0.1667, 0.4478], ["Ga", 0.8333, 0.5, 0.4478], ["Ga", 0.0, 0.8333, 0.4478], ["Ga", 1.0, 0.3333, 0.4478], ["N", 0.0, 0.5, 0.4337], ["N", 0.1667, 0.8333, 0.4337], ["N", 0.0, 0.0, 0.4337], ["N", 0.1667, 0.3333, 0.4337], ["N", 0.3333, 0.6667, 0.4337], ["N", 0.3333, 0.1667, 0.4337], ["N", 0.5, 0.5, 0.4337], ["N", 0.6667, 0.8333, 0.4337], ["N", 0.5, 0.0, 0.4337], ["N", 0.6667, 0.3333, 0.4337], ["N", 0.8333, 0.6667, 0.4337], ["N", 0.8333, 0.1667, 0.4337], ["Ga", 0.0, 0.5, 0.3904], ["Ga", 0.1667, 0.8333, 0.3904], ["Ga", 0.0, 0.0, 0.3904], ["Ga", 0.1667, 0.3333, 0.3904], ["Ga", 0.3333, 0.6667, 0.3904], ["Ga", 0.3333, 0.1667, 0.3904], ["Ga", 0.5, 0.5, 0.3904], ["Ga", 0.6667, 0.8333, 0.3904], ["Ga", 0.5, 0.0, 0.3904], ["Ga", 0.6667, 0.3333, 0.3904], ["Ga", 0.8333, 0.6667, 0.3904], ["Ga", 0.8333, 0.1667, 0.3904], ["N", 0.1667, 0.6667, 0.3763], ["N", 0.3333, 1.0, 0.3763], ["N", 0.1667, 0.1667, 0.3763], ["N", 0.3333, 0.5, 0.3763], ["N", 0.5, 0.8333, 0.3763], ["N", 0.5, 0.3333, 0.3763], ["N", 0.6667, 0.6667, 0.3763], ["N", 0.8333, 1.0, 0.3763], ["N", 0.6667, 0.1667, 0.3763], ["N", 0.8333, 0.5, 0.3763], ["N", 0.0, 0.8333, 0.3763], ["N", 1.0, 0.3333, 0.3763], ["H", 0.3333, 1.0, 0.3537], ["H", 0.1667, 0.1667, 0.3537], ["H", 0.3333, 0.5, 0.3537], ["H", 0.5, 0.8333, 0.3537], ["H", 0.6667, 0.6667, 0.3537], ["H", 0.6667, 0.1667, 0.3537], ["H", 0.8333, 0.5, 0.3537], ["H", 0.0, 0.8333, 0.3537], ["H", 1.0, 0.3333, 0.3537], ["Ga", 0.9956, 0.499, 0.999], ["Ga", 0.1686, 0.8312, 0.0015], ["Ga", 0.9984, 0.0019, 0.0002], ["Ga", 0.1641, 0.3339, 0.9998], ["Ga", 0.3297, 0.6655, 0.9992], ["Ga", 0.3315, 0.1664, 0.9998], ["Ga", 0.4977, 0.4973, 0.0], ["Ga", 0.667, 0.8316, 0.0005], ["Ga", 0.4954, 0.9978, 0.0021], ["Ga", 0.6642, 0.3314, 0.0001], ["Ga", 0.8282, 0.6637, 0.9999], ["Ga", 0.8309, 0.1645, 0.0004], ["N", 0.1627, 0.6621, 0.0144], ["N", 0.3305, 0.0006, 0.015], ["N", 0.1658, 0.1688, 0.0138], ["N", 0.3306, 0.4995, 0.0135], ["N", 0.4972, 0.8302, 0.0139], ["N", 0.4986, 0.3322, 0.0144], ["N", 0.6636, 0.664, 0.0144], ["N", 0.8317, 0.9984, 0.0149], ["N", 0.6643, 0.165, 0.0144], ["N", 0.8311, 0.4985, 0.0138], ["N", 0.9987, 0.8324, 0.0132], ["N", 0.9979, 0.3337, 0.0135], ["Ga", 0.1661, 0.6656, 0.0574], ["Ga", 0.333, 0.0005, 0.0579], ["Ga", 0.1668, 0.1671, 0.0572], ["Ga", 0.3331, 0.5001, 0.057], ["Ga", 0.4996, 0.8324, 0.0573], ["Ga", 0.5, 0.3333, 0.0573], ["Ga", 0.6664, 0.6662, 0.0574], ["Ga", 0.8333, 0.9998, 0.0576], ["Ga", 0.6668, 0.1668, 0.0575], ["Ga", 0.8334, 0.4999, 0.0571], ["Ga", 0.9997, 0.8332, 0.0569], ["Ga", 1.0, 0.3337, 0.057], ["N", 0.0, 0.5, 0.0715], ["N", 0.1667, 0.8333, 0.0715], ["N", 0.0, 0.0, 0.0715], ["N", 0.1667, 0.3333, 0.0715], ["N", 0.3333, 0.6667, 0.0715], ["N", 0.3333, 0.1667, 0.0715], ["N", 0.5, 0.5, 0.0715], ["N", 0.6667, 0.8333, 0.0715], ["N", 0.5, 0.0, 0.0715], ["N", 0.6667, 0.3333, 0.0715], ["N", 0.8333, 0.6667, 0.0715], ["N", 0.8333, 0.1667, 0.0715], ["Ga", 0.0, 0.5, 0.1148], ["Ga", 0.1667, 0.8333, 0.1148], ["Ga", 0.0, 0.0, 0.1148], ["Ga", 0.1667, 0.3333, 0.1148], ["Ga", 0.3333, 0.6667, 0.1148], ["Ga", 0.3333, 0.1667, 0.1148], ["Ga", 0.5, 0.5, 0.1148], ["Ga", 0.6667, 0.8333, 0.1148], ["Ga", 0.5, 0.0, 0.1148], ["Ga", 0.6667, 0.3333, 0.1148], ["Ga", 0.8333, 0.6667, 0.1148], ["Ga", 0.8333, 0.1667, 0.1148], ["N", 0.1667, 0.6667, 0.1289], ["N", 0.3333, 1.0, 0.1289], ["N", 0.1667, 0.1667, 0.1289], ["N", 0.3333, 0.5, 0.1289], ["N", 0.5, 0.8333, 0.1289], ["N", 0.5, 0.3333, 0.1289], ["N", 0.6667, 0.6667, 0.1289], ["N", 0.8333, 1.0, 0.1289], ["N", 0.6667, 0.1667, 0.1289], ["N", 0.8333, 0.5, 0.1289], ["N", 0.0, 0.8333, 0.1289], ["N", 1.0, 0.3333, 0.1289], ["Ga", 0.1667, 0.6667, 0.1722], ["Ga", 0.3333, 1.0, 0.1722], ["Ga", 0.1667, 0.1667, 0.1722], ["Ga", 0.3333, 0.5, 0.1722], ["Ga", 0.5, 0.8333, 0.1722], ["Ga", 0.5, 0.3333, 0.1722], ["Ga", 0.6667, 0.6667, 0.1722], ["Ga", 0.8333, 1.0, 0.1722], ["Ga", 0.6667, 0.1667, 0.1722], ["Ga", 0.8333, 0.5, 0.1722], ["Ga", 0.0, 0.8333, 0.1722], ["Ga", 1.0, 0.3333, 0.1722], ["N", 0.0, 0.5, 0.1863], ["N", 0.1667, 0.8333, 0.1863], ["N", 0.0, 0.0, 0.1863], ["N", 0.1667, 0.3333, 0.1863], ["N", 0.3333, 0.6667, 0.1863], ["N", 0.3333, 0.1667, 0.1863], ["N", 0.5, 0.5, 0.1863], ["N", 0.6667, 0.8333, 0.1863], ["N", 0.5, 0.0, 0.1863], ["N", 0.6667, 0.3333, 0.1863], ["N", 0.8333, 0.6667, 0.1863], ["N", 0.8333, 0.1667, 0.1863], ["Ga", 0.0, 0.5, 0.2295], ["Ga", 0.1667, 0.8333, 0.2295], ["Ga", 0.0, 0.0, 0.2295], ["Ga", 0.1667, 0.3333, 0.2295], ["Ga", 0.3333, 0.6667, 0.2295], ["Ga", 0.3333, 0.1667, 0.2295], ["Ga", 0.5, 0.5, 0.2295], ["Ga", 0.6667, 0.8333, 0.2295], ["Ga", 0.5, 0.0, 0.2295], ["Ga", 0.6667, 0.3333, 0.2295], ["Ga", 0.8333, 0.6667, 0.2295], ["Ga", 0.8333, 0.1667, 0.2295], ["N", 0.1667, 0.6667, 0.2437], ["N", 0.3333, 1.0, 0.2437], ["N", 0.1667, 0.1667, 0.2437], ["N", 0.3333, 0.5, 0.2437], ["N", 0.5, 0.8333, 0.2437], ["N", 0.5, 0.3333, 0.2437], ["N", 0.6667, 0.6667, 0.2437], ["N", 0.8333, 1.0, 0.2437], ["N", 0.6667, 0.1667, 0.2437], ["N", 0.8333, 0.5, 0.2437], ["N", 0.0, 0.8333, 0.2437], ["N", 1.0, 0.3333, 0.2437], ["H", 0.3333, 1.0, 0.2662], ["H", 0.1667, 0.1667, 0.2662], ["H", 0.3333, 0.5, 0.2662], ["H", 0.5, 0.8333, 0.2662], ["H", 0.6667, 0.6667, 0.2662], ["H", 0.6667, 0.1667, 0.2662], ["H", 0.8333, 0.5, 0.2662], ["H", 0.0, 0.8333, 0.2662], ["H", 1.0, 0.3333, 0.2662], ["O", 0.9465, 0.6785, 0.9069], ["Lu", 0.0014, 0.8455, 0.6772], ["O", 0.6764, 0.0929, 0.7751], ["Lu", 0.5029, 0.0393, 0.8609], ["O", 0.7192, 0.5818, 0.7256], ["O", 0.2172, 0.4819, 0.7679], ["O", 0.1749, 0.1025, 0.8407], ["O", 0.6565, 0.7975, 0.7232], ["O", 0.4407, 0.5149, 0.7177], ["O", 0.6874, 0.0541, 0.8497], ["O", 0.0144, 0.4896, 0.6594], ["O", 0.4769, 0.3028, 0.7136], ["O", 0.8033, 0.9002, 0.7859], ["O", 0.0424, 0.3561, 0.9009], ["Zr", 0.3584, 0.5223, 0.8056], ["O", 0.4871, 0.7904, 0.914], ["O", 0.1252, 0.6674, 0.8158], ["Zr", 0.3503, 0.355, 0.6868], ["O", 0.3732, 0.0788, 0.7762], ["Lu", 0.4464, 0.6898, 0.7418], ["O", 0.2619, 0.5436, 0.8479], ["O", 0.4142, 0.3986, 0.8408], ["O", 0.6715, 0.7709, 0.8849], ["O", 0.6684, 0.8295, 0.9597], ["O", 0.9645, 0.1635, 0.8524], ["Zr", 0.5635, 0.38, 0.867], ["Lu", 0.3365, 0.2064, 0.8082], ["O", 0.1342, 0.1013, 0.7764], ["O", 0.3043, 0.6609, 0.9582], ["Zr", 0.7453, 0.974, 0.7516], ["O", 0.839, 0.173, 0.6629], ["O", 0.7013, 0.3157, 0.8902], ["Lu", 0.191, 0.3252, 0.8613], ["O", 0.4851, 0.4927, 0.9595], ["O", 0.8551, 0.8689, 0.8393], ["O", 0.8281, 0.3315, 0.8182], ["Zr", 0.0071, 0.1921, 0.6881], ["O", 0.6529, 0.3214, 0.7627], ["O", 0.8175, 0.642, 0.7852], ["Lu", 0.582, 0.6594, 0.9295], ["O", 0.8281, 0.6623, 0.9589], ["O", 0.1809, 0.3281, 0.6617], ["O", 0.9916, 0.8617, 0.7227], ["O", 0.5012, 0.0229, 0.907], ["O", 0.6703, 0.8331, 0.6607], ["O", 0.6701, 0.3277, 0.6614], ["Zr", 0.1478, 0.6908, 0.8598], ["Lu", 0.1787, 0.6578, 0.6854], ["Lu", 0.9879, 0.1548, 0.931], ["O", 0.3774, 0.7118, 0.7874], ["O", 0.3478, 0.6718, 0.6628], ["Lu", 0.653, 0.9757, 0.6882], ["O", 0.158, 0.3406, 0.9568], ["O", 0.8291, 0.1497, 0.9603], ["O", 0.1173, 0.7977, 0.7629], ["O", 0.9438, 0.9215, 0.8981], ["O", 0.8075, 0.0867, 0.9037], ["O", 0.0539, 0.8094, 0.8574], ["Lu", 0.6462, 0.6599, 0.6876], ["O", 0.3686, 0.354, 0.773], ["Zr", 0.9196, 0.6721, 0.7431], ["O", 0.5138, 0.0124, 0.6603], ["Zr", 0.5237, 0.0981, 0.7488], ["Zr", 0.3302, 0.8398, 0.9293], ["O", 0.0074, 0.0095, 0.9594], ["Zr", 0.1845, 0.6607, 0.7718], ["O", 0.3712, 0.5126, 0.902], ["O", 0.2289, 0.9402, 0.9078], ["O", 0.4369, 0.2746, 0.9002], ["O", 0.5356, 0.6815, 0.8331], ["O", 0.1818, 0.8263, 0.9607], ["O", 0.1789, 0.3128, 0.8116], ["Zr", 0.7094, 0.7144, 0.808], ["Lu", 0.8621, 0.2919, 0.8676], ["O", 0.342, 0.1788, 0.9592], ["Zr", 0.5546, 0.4371, 0.748], ["Lu", 0.9923, 0.0764, 0.8109], ["Zr", 0.137, 0.0069, 0.8796], ["O", 0.5498, 0.6057, 0.7775], ["O", 0.5438, 0.9263, 0.7353], ["Lu", 0.6524, 0.9883, 0.9368], ["O", 0.3515, 0.1934, 0.6607], ["O", 0.7361, 0.5734, 0.842], ["Lu", 0.0157, 0.8371, 0.9404], ["O", 0.4974, 0.4937, 0.6595], ["O", 0.1785, 0.2133, 0.7173], ["Zr", 0.1475, 0.2841, 0.7576], ["O", 0.9665, 0.59, 0.7096], ["O", 0.9428, 0.1892, 0.7731], ["O", 0.9648, 0.5138, 0.8609], ["O", 0.988, 0.4939, 0.9564], ["Zr", 0.4977, 0.1627, 0.6827], ["O", 0.8191, 0.6777, 0.6611], ["O", 0.369, 0.821, 0.8591], ["Zr", 0.1442, 0.502, 0.9328], ["Lu", 0.8539, 0.3796, 0.6903], ["Zr", 0.4366, 0.682, 0.8718], ["Lu", 0.9024, 0.5532, 0.8164], ["Zr", 0.829, 0.2971, 0.7766], ["O", 0.0064, 0.3345, 0.7153], ["Lu", 0.1947, 0.999, 0.7442], ["O", 0.96, 0.5111, 0.7701], ["O", 0.4821, 0.9916, 0.9609], ["O", 0.0092, 0.0267, 0.6611], ["Zr", 0.792, 0.9739, 0.868], ["O", 0.672, 0.5468, 0.9014], ["O", 0.1624, 0.1873, 0.9005], ["Lu", 0.3294, 0.3325, 0.9319], ["O", 0.6661, 0.3293, 0.9592], ["O", 0.204, 0.6629, 0.9037], ["O", 0.3676, 0.0286, 0.7164], ["O", 0.6603, 0.1843, 0.7108], ["Lu", 0.8055, 0.4896, 0.9296], ["O", 0.1645, 0.8206, 0.6616], ["O", 0.8499, 0.0522, 0.715], ["Lu", 0.5032, 0.1814, 0.9334], ["O", 0.4914, 0.2053, 0.8409], ["O", 0.2613, 0.6892, 0.7295], ["Zr", 0.8357, 0.7137, 0.8768]]}, "structure_after_r2scan": {"lattice_angstrom": [[9.567, 5.524, 0.0], [-9.567, 5.524, 0.0], [0.0, 0.0, 45.258]], "sites_fractional": [["Ga", 0.0021, 0.502, 0.6211], ["Ga", 0.1708, 0.8364, 0.6201], ["Ga", 0.002, 0.0111, 0.6209], ["Ga", 0.1702, 0.3396, 0.6198], ["Ga", 0.3382, 0.6697, 0.6214], ["Ga", 0.3339, 0.1729, 0.6196], ["Ga", 0.5011, 0.5023, 0.6184], ["Ga", 0.6665, 0.8354, 0.6211], ["Ga", 0.5012, 0.0035, 0.6193], ["Ga", 0.6681, 0.3378, 0.6208], ["Ga", 0.8343, 0.672, 0.6207], ["Ga", 0.8332, 0.1703, 0.6196], ["N", 0.1687, 0.6688, 0.6063], ["N", 0.3347, 0.0054, 0.6062], ["N", 0.1691, 0.1727, 0.6056], ["N", 0.3352, 0.5031, 0.6054], ["N", 0.5022, 0.8377, 0.606], ["N", 0.5023, 0.3361, 0.6054], ["N", 0.668, 0.6706, 0.6059], ["N", 0.8326, 0.0025, 0.6062], ["N", 0.6682, 0.1717, 0.6057], ["N", 0.8355, 0.5049, 0.6069], ["N", 0.003, 0.8406, 0.6072], ["N", 0.0016, 0.3356, 0.6061], ["Ga", 0.1671, 0.6667, 0.5632], ["Ga", 0.3334, 0.0007, 0.5628], ["Ga", 0.1669, 0.1674, 0.5626], ["Ga", 0.3333, 0.5006, 0.5626], ["Ga", 0.5002, 0.8335, 0.563], ["Ga", 0.5006, 0.3336, 0.5625], ["Ga", 0.6672, 0.6676, 0.5628], ["Ga", 0.833, 1.0, 0.563], ["Ga", 0.667, 0.1676, 0.5627], ["Ga", 0.8338, 0.5007, 0.5633], ["Ga", 0.0005, 0.8345, 0.5634], ["Ga", 0.0004, 0.3338, 0.5629], ["N", 0.0, 0.5, 0.5484], ["N", 0.1667, 0.8333, 0.5484], ["N", 0.0, 0.0, 0.5484], ["N", 0.1667, 0.3333, 0.5484], ["N", 0.3333, 0.6667, 0.5484], ["N", 0.3333, 0.1667, 0.5484], ["N", 0.5, 0.5, 0.5484], ["N", 0.6667, 0.8333, 0.5484], ["N", 0.5, 0.0, 0.5484], ["N", 0.6667, 0.3333, 0.5484], ["N", 0.8333, 0.6667, 0.5484], ["N", 0.8333, 0.1667, 0.5484], ["Ga", 0.0, 0.5, 0.5052], ["Ga", 0.1667, 0.8333, 0.5052], ["Ga", 0.0, 0.0, 0.5052], ["Ga", 0.1667, 0.3333, 0.5052], ["Ga", 0.3333, 0.6667, 0.5052], ["Ga", 0.3333, 0.1667, 0.5052], ["Ga", 0.5, 0.5, 0.5052], ["Ga", 0.6667, 0.8333, 0.5052], ["Ga", 0.5, 0.0, 0.5052], ["Ga", 0.6667, 0.3333, 0.5052], ["Ga", 0.8333, 0.6667, 0.5052], ["Ga", 0.8333, 0.1667, 0.5052], ["N", 0.1667, 0.6667, 0.491], ["N", 0.3333, 1.0, 0.491], ["N", 0.1667, 0.1667, 0.491], ["N", 0.3333, 0.5, 0.491], ["N", 0.5, 0.8333, 0.491], ["N", 0.5, 0.3333, 0.491], ["N", 0.6667, 0.6667, 0.491], ["N", 0.8333, 1.0, 0.491], ["N", 0.6667, 0.1667, 0.491], ["N", 0.8333, 0.5, 0.491], ["N", 0.0, 0.8333, 0.491], ["N", 1.0, 0.3333, 0.491], ["Ga", 0.1667, 0.6667, 0.4478], ["Ga", 0.3333, 1.0, 0.4478], ["Ga", 0.1667, 0.1667, 0.4478], ["Ga", 0.3333, 0.5, 0.4478], ["Ga", 0.5, 0.8333, 0.4478], ["Ga", 0.5, 0.3333, 0.4478], ["Ga", 0.6667, 0.6667, 0.4478], ["Ga", 0.8333, 1.0, 0.4478], ["Ga", 0.6667, 0.1667, 0.4478], ["Ga", 0.8333, 0.5, 0.4478], ["Ga", 0.0, 0.8333, 0.4478], ["Ga", 1.0, 0.3333, 0.4478], ["N", 0.0, 0.5, 0.4337], ["N", 0.1667, 0.8333, 0.4337], ["N", 0.0, 0.0, 0.4337], ["N", 0.1667, 0.3333, 0.4337], ["N", 0.3333, 0.6667, 0.4337], ["N", 0.3333, 0.1667, 0.4337], ["N", 0.5, 0.5, 0.4337], ["N", 0.6667, 0.8333, 0.4337], ["N", 0.5, 0.0, 0.4337], ["N", 0.6667, 0.3333, 0.4337], ["N", 0.8333, 0.6667, 0.4337], ["N", 0.8333, 0.1667, 0.4337], ["Ga", 0.0, 0.5, 0.3904], ["Ga", 0.1667, 0.8333, 0.3904], ["Ga", 0.0, 0.0, 0.3904], ["Ga", 0.1667, 0.3333, 0.3904], ["Ga", 0.3333, 0.6667, 0.3904], ["Ga", 0.3333, 0.1667, 0.3904], ["Ga", 0.5, 0.5, 0.3904], ["Ga", 0.6667, 0.8333, 0.3904], ["Ga", 0.5, 0.0, 0.3904], ["Ga", 0.6667, 0.3333, 0.3904], ["Ga", 0.8333, 0.6667, 0.3904], ["Ga", 0.8333, 0.1667, 0.3904], ["N", 0.1667, 0.6667, 0.3763], ["N", 0.3333, 1.0, 0.3763], ["N", 0.1667, 0.1667, 0.3763], ["N", 0.3333, 0.5, 0.3763], ["N", 0.5, 0.8333, 0.3763], ["N", 0.5, 0.3333, 0.3763], ["N", 0.6667, 0.6667, 0.3763], ["N", 0.8333, 1.0, 0.3763], ["N", 0.6667, 0.1667, 0.3763], ["N", 0.8333, 0.5, 0.3763], ["N", 0.0, 0.8333, 0.3763], ["N", 1.0, 0.3333, 0.3763], ["H", 0.3333, 1.0, 0.3537], ["H", 0.1667, 0.1667, 0.3537], ["H", 0.3333, 0.5, 0.3537], ["H", 0.5, 0.8333, 0.3537], ["H", 0.6667, 0.6667, 0.3537], ["H", 0.6667, 0.1667, 0.3537], ["H", 0.8333, 0.5, 0.3537], ["H", 0.0, 0.8333, 0.3537], ["H", 1.0, 0.3333, 0.3537], ["Ga", 0.9988, 0.4974, 0.9978], ["Ga", 0.1697, 0.8292, 0.0014], ["Ga", 0.9991, 0.9996, 0.9998], ["Ga", 0.1653, 0.3325, 0.9997], ["Ga", 0.3297, 0.6636, 0.999], ["Ga", 0.3333, 0.1653, 0.9999], ["Ga", 0.4984, 0.4971, 0.9995], ["Ga", 0.6684, 0.8311, 0.0014], ["Ga", 0.4962, 0.9963, 0.0018], ["Ga", 0.6649, 0.3305, 0.999], ["Ga", 0.8277, 0.6618, 0.9987], ["Ga", 0.8314, 0.1636, 0.9999], ["N", 0.1634, 0.6601, 0.0144], ["N", 0.3316, 0.999, 0.015], ["N", 0.1668, 0.1672, 0.0137], ["N", 0.3318, 0.4983, 0.0134], ["N", 0.4976, 0.8287, 0.0139], ["N", 0.5006, 0.3325, 0.0141], ["N", 0.6646, 0.6623, 0.0144], ["N", 0.8339, 0.9987, 0.015], ["N", 0.6649, 0.1645, 0.014], ["N", 0.8333, 0.4977, 0.0127], ["N", 0.9988, 0.8296, 0.0128], ["N", 0.999, 0.3323, 0.0132], ["Ga", 0.166, 0.6651, 0.0573], ["Ga", 0.3331, 0.0003, 0.0578], ["Ga", 0.1668, 0.167, 0.057], ["Ga", 0.3333, 0.5, 0.0569], ["Ga", 0.4993, 0.8322, 0.0573], ["Ga", 0.5004, 0.3335, 0.0571], ["Ga", 0.6665, 0.6658, 0.0573], ["Ga", 0.8337, 0.0001, 0.0576], ["Ga", 0.6668, 0.1668, 0.0572], ["Ga", 0.8337, 0.4998, 0.0565], ["Ga", 0.9994, 0.8327, 0.0567], ["Ga", 0.0001, 0.3337, 0.0568], ["N", 0.0, 0.5, 0.0715], ["N", 0.1667, 0.8333, 0.0715], ["N", 0.0, 0.0, 0.0715], ["N", 0.1667, 0.3333, 0.0715], ["N", 0.3333, 0.6667, 0.0715], ["N", 0.3333, 0.1667, 0.0715], ["N", 0.5, 0.5, 0.0715], ["N", 0.6667, 0.8333, 0.0715], ["N", 0.5, 0.0, 0.0715], ["N", 0.6667, 0.3333, 0.0715], ["N", 0.8333, 0.6667, 0.0715], ["N", 0.8333, 0.1667, 0.0715], ["Ga", 0.0, 0.5, 0.1148], ["Ga", 0.1667, 0.8333, 0.1148], ["Ga", 0.0, 0.0, 0.1148], ["Ga", 0.1667, 0.3333, 0.1148], ["Ga", 0.3333, 0.6667, 0.1148], ["Ga", 0.3333, 0.1667, 0.1148], ["Ga", 0.5, 0.5, 0.1148], ["Ga", 0.6667, 0.8333, 0.1148], ["Ga", 0.5, 0.0, 0.1148], ["Ga", 0.6667, 0.3333, 0.1148], ["Ga", 0.8333, 0.6667, 0.1148], ["Ga", 0.8333, 0.1667, 0.1148], ["N", 0.1667, 0.6667, 0.1289], ["N", 0.3333, 1.0, 0.1289], ["N", 0.1667, 0.1667, 0.1289], ["N", 0.3333, 0.5, 0.1289], ["N", 0.5, 0.8333, 0.1289], ["N", 0.5, 0.3333, 0.1289], ["N", 0.6667, 0.6667, 0.1289], ["N", 0.8333, 1.0, 0.1289], ["N", 0.6667, 0.1667, 0.1289], ["N", 0.8333, 0.5, 0.1289], ["N", 0.0, 0.8333, 0.1289], ["N", 1.0, 0.3333, 0.1289], ["Ga", 0.1667, 0.6667, 0.1722], ["Ga", 0.3333, 1.0, 0.1722], ["Ga", 0.1667, 0.1667, 0.1722], ["Ga", 0.3333, 0.5, 0.1722], ["Ga", 0.5, 0.8333, 0.1722], ["Ga", 0.5, 0.3333, 0.1722], ["Ga", 0.6667, 0.6667, 0.1722], ["Ga", 0.8333, 1.0, 0.1722], ["Ga", 0.6667, 0.1667, 0.1722], ["Ga", 0.8333, 0.5, 0.1722], ["Ga", 0.0, 0.8333, 0.1722], ["Ga", 1.0, 0.3333, 0.1722], ["N", 0.0, 0.5, 0.1863], ["N", 0.1667, 0.8333, 0.1863], ["N", 0.0, 0.0, 0.1863], ["N", 0.1667, 0.3333, 0.1863], ["N", 0.3333, 0.6667, 0.1863], ["N", 0.3333, 0.1667, 0.1863], ["N", 0.5, 0.5, 0.1863], ["N", 0.6667, 0.8333, 0.1863], ["N", 0.5, 0.0, 0.1863], ["N", 0.6667, 0.3333, 0.1863], ["N", 0.8333, 0.6667, 0.1863], ["N", 0.8333, 0.1667, 0.1863], ["Ga", 0.0, 0.5, 0.2295], ["Ga", 0.1667, 0.8333, 0.2295], ["Ga", 0.0, 0.0, 0.2295], ["Ga", 0.1667, 0.3333, 0.2295], ["Ga", 0.3333, 0.6667, 0.2295], ["Ga", 0.3333, 0.1667, 0.2295], ["Ga", 0.5, 0.5, 0.2295], ["Ga", 0.6667, 0.8333, 0.2295], ["Ga", 0.5, 0.0, 0.2295], ["Ga", 0.6667, 0.3333, 0.2295], ["Ga", 0.8333, 0.6667, 0.2295], ["Ga", 0.8333, 0.1667, 0.2295], ["N", 0.1667, 0.6667, 0.2437], ["N", 0.3333, 1.0, 0.2437], ["N", 0.1667, 0.1667, 0.2437], ["N", 0.3333, 0.5, 0.2437], ["N", 0.5, 0.8333, 0.2437], ["N", 0.5, 0.3333, 0.2437], ["N", 0.6667, 0.6667, 0.2437], ["N", 0.8333, 1.0, 0.2437], ["N", 0.6667, 0.1667, 0.2437], ["N", 0.8333, 0.5, 0.2437], ["N", 0.0, 0.8333, 0.2437], ["N", 1.0, 0.3333, 0.2437], ["H", 0.3333, 1.0, 0.2662], ["H", 0.1667, 0.1667, 0.2662], ["H", 0.3333, 0.5, 0.2662], ["H", 0.5, 0.8333, 0.2662], ["H", 0.6667, 0.6667, 0.2662], ["H", 0.6667, 0.1667, 0.2662], ["H", 0.8333, 0.5, 0.2662], ["H", 0.0, 0.8333, 0.2662], ["H", 1.0, 0.3333, 0.2662], ["O", 0.9638, 0.6633, 0.9087], ["Lu", 0.014, 0.8624, 0.6803], ["O", 0.7299, 0.1149, 0.7672], ["Lu", 0.5144, 0.0251, 0.86], ["O", 0.7309, 0.5379, 0.7189], ["O", 0.1399, 0.4239, 0.7677], ["O", 0.2062, 0.0965, 0.8416], ["O", 0.6951, 0.7709, 0.7301], ["O", 0.4538, 0.5273, 0.7176], ["O", 0.7019, 0.042, 0.8509], ["O", 0.0041, 0.4925, 0.6617], ["O", 0.4594, 0.3007, 0.7147], ["O", 0.8149, 0.8885, 0.7882], ["O", 0.0312, 0.3458, 0.8999], ["Zr", 0.369, 0.5114, 0.8089], ["O", 0.4912, 0.7754, 0.9159], ["O", 0.1089, 0.6338, 0.8121], ["Zr", 0.3485, 0.3636, 0.687], ["O", 0.3937, 0.0414, 0.7806], ["Lu", 0.4689, 0.6985, 0.7433], ["O", 0.2631, 0.5315, 0.8482], ["O", 0.4284, 0.3901, 0.8425], ["O", 0.6682, 0.7518, 0.8852], ["O", 0.6781, 0.8287, 0.961], ["O", 0.9777, 0.1421, 0.8528], ["Zr", 0.5802, 0.3745, 0.8673], ["Lu", 0.3725, 0.198, 0.8082], ["O", 0.1733, 0.0906, 0.7794], ["O", 0.2998, 0.6547, 0.9582], ["Zr", 0.7805, 0.964, 0.7492], ["O", 0.833, 0.1697, 0.661], ["O", 0.7135, 0.2991, 0.8899], ["Lu", 0.2033, 0.3126, 0.8621], ["O", 0.4925, 0.4972, 0.9586], ["O", 0.8727, 0.8479, 0.84], ["O", 0.8761, 0.318, 0.8117], ["Zr", 0.9994, 0.2145, 0.688], ["O", 0.6104, 0.3055, 0.7663], ["O", 0.7886, 0.6093, 0.781], ["Lu", 0.6346, 0.6632, 0.9321], ["O", 0.8198, 0.6601, 0.9572], ["O", 0.1767, 0.337, 0.6615], ["O", 0.0087, 0.8847, 0.7271], ["O", 0.5085, 0.0108, 0.9061], ["O", 0.6613, 0.8326, 0.6623], ["O", 0.6619, 0.3336, 0.6618], ["Zr", 0.1555, 0.6635, 0.8546], ["Lu", 0.1841, 0.6677, 0.6845], ["Lu", 0.9921, 0.1522, 0.9319], ["O", 0.3539, 0.663, 0.7854], ["O", 0.3409, 0.6665, 0.661], ["Lu", 0.6602, 0.9964, 0.6863], ["O", 0.1639, 0.3368, 0.9567], ["O", 0.8282, 0.1464, 0.9599], ["O", 0.1049, 0.7722, 0.7654], ["O", 0.9515, 0.8938, 0.8966], ["O", 0.8151, 0.0544, 0.9048], ["O", 0.0869, 0.8038, 0.8591], ["Lu", 0.6533, 0.6605, 0.6871], ["O", 0.3835, 0.3566, 0.7758], ["Zr", 0.9161, 0.6841, 0.7427], ["O", 0.5095, 0.0215, 0.6603], ["Zr", 0.5521, 0.1042, 0.7509], ["Zr", 0.3307, 0.8286, 0.9294], ["O", 0.0082, 0.0025, 0.9592], ["Zr", 0.1686, 0.6273, 0.7678], ["O", 0.3408, 0.4872, 0.9015], ["O", 0.246, 0.9481, 0.9109], ["O", 0.4469, 0.2734, 0.9003], ["O", 0.5379, 0.6702, 0.8339], ["O", 0.1824, 0.8192, 0.9609], ["O", 0.1906, 0.3032, 0.8128], ["Zr", 0.7121, 0.7018, 0.809], ["Lu", 0.8716, 0.2802, 0.8628], ["O", 0.3484, 0.1772, 0.9595], ["Zr", 0.5702, 0.4465, 0.7486], ["Lu", 0.0134, 0.0574, 0.8118], ["Zr", 0.1525, 1.0, 0.8804], ["O", 0.5516, 0.6041, 0.7787], ["O", 0.577, 0.9225, 0.7334], ["Lu", 0.6541, 0.9778, 0.9363], ["O", 0.3473, 0.1988, 0.6612], ["O", 0.7407, 0.5587, 0.8397], ["Lu", 0.0186, 0.8294, 0.9398], ["O", 0.4996, 0.4994, 0.6594], ["O", 0.1736, 0.2452, 0.7164], ["Zr", 0.1821, 0.2688, 0.7605], ["O", 0.9941, 0.6399, 0.708], ["O", 0.9726, 0.1462, 0.7695], ["O", 0.9484, 0.5095, 0.8585], ["O", 0.9968, 0.4859, 0.9554], ["Zr", 0.4908, 0.1675, 0.6848], ["O", 0.8324, 0.694, 0.6617], ["O", 0.3784, 0.8064, 0.8577], ["Zr", 0.1553, 0.4954, 0.9303], ["Lu", 0.8361, 0.4184, 0.6938], ["Zr", 0.4423, 0.6713, 0.8753], ["Lu", 0.8835, 0.5122, 0.8107], ["Zr", 0.9111, 0.3005, 0.7674], ["O", 0.9509, 0.3258, 0.7175], ["Lu", 0.2177, 0.9716, 0.7494], ["O", 0.9416, 0.5006, 0.7633], ["O", 0.4843, 0.9852, 0.9607], ["O", 0.0125, 0.0359, 0.6616], ["Zr", 0.802, 0.9509, 0.8686], ["O", 0.696, 0.5367, 0.8998], ["O", 0.1642, 0.1743, 0.9019], ["Lu", 0.337, 0.3296, 0.932], ["O", 0.6669, 0.3254, 0.958], ["O", 0.2142, 0.6581, 0.9018], ["O", 0.3853, 0.026, 0.7194], ["O", 0.6588, 0.1979, 0.7108], ["Lu", 0.8182, 0.4633, 0.9266], ["O", 0.1709, 0.8339, 0.6613], ["O", 0.8566, 0.0435, 0.7102], ["Lu", 0.5021, 0.1681, 0.9326], ["O", 0.5263, 0.206, 0.8405], ["O", 0.2726, 0.6809, 0.7289], ["Zr", 0.8701, 0.6931, 0.8741]]}, "definitions": "The barrier for holes is the channel's valence edge less the insulator's, and that for electrons is the insulator's conduction edge less the channel's. By our own rule, the glass's valence edge passes over one filled level for every 20 anions, which in oxides usually puts it 0.2 to 0.7 eV under the highest, and with nitrogen can put it further. Its conduction edge passes over up to as many empty levels that are spread over fewer than ten atoms.", "run_times": ["r²SCAN and HSE06 on the channel's crystal (4 atoms): 11 s on 16 vCPUs (Intel Xeon).", "melt, quench and vibrations of the glass with PET-MAD, 6 runs (99 atoms): 1,345 to 3,132 s each on 4 vCPUs (AMD EPYC, Intel Xeon).", "r²SCAN relaxation of the glass in the DFT code, 6 runs (99 atoms): 239 to 642 s each on 16 vCPUs (AMD EPYC, Intel Xeon).", "levels of the glass in the DFT code, once with HSE06 and twice with dielectric-dependent PBE0, 6 runs (99 atoms): 578 to 1,385 s each on 16 vCPUs (AMD EPYC, Intel Xeon).", "melt and quench of the insulator on the channel with PET-MAD, 10 runs (287 atoms): 1,192 to 1,655 s each on 16 vCPUs (AMD EPYC).", "r²SCAN relaxation of the stack in the DFT code, 10 runs (377 atoms): 521 to 1,500 s each on 16 vCPUs (Intel Xeon)."]}